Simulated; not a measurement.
{"formula": "BeBrCl", "space_group": "Ima2", "property": "spin–orbit splittings at the band edges", "method": {"name": "r²SCAN with spin–orbit coupling", "program": "dft", "known_error": "In our tests on 11 semiconductors with no atom heavier than tellurium, r²SCAN's split-off energies were typically 5% under the measured ones (in Carrier and Wei, arXiv:cond-mat/0403409), while its gaps are usually too narrow, and its spin splittings have had only one test against measurement (Sakano et al., arXiv:1205.3005)."}, "notes": ["The bands, and so the gap, were made self-consistent with spin–orbit coupling, with no atom moved.", "Coordinates of k are in the reciprocal axes of the conventional cell.", "The remaining notes are on the crystal's structure and ground state.", "The gap of a halide in r²SCAN+rVV10 is typically 25 to 35% too narrow, by our tests."], "structure": {"cell": {"a": 5.34, "b": 10.222, "c": 5.351}, "sites": [["Be", "4a", 0, 0, 0], ["Br", "4b", 0.25, 0.1213, 0.2268], ["Cl", "4b", 0.25, 0.6042, 0.2961]], "relaxed_in": "r²SCAN+rVV10", "starting_structure": "a calculated one from the Open Quantum Materials Database"}, "values": {"r²SCAN_gap_without_the_coupling_eV": 6.36, "r²SCAN_gap_with_the_coupling_eV": 6.34, "valence_top_at": "near k = (0, 0.5, 0.44)", "conduction_bottom_at": "Γ", "valence_spin_splitting_meV": 11, "valence_spin_splitting_coefficient_α_eV_Å": 0.09, "conduction_spin_splitting_meV": 0, "conduction_spin_splitting_coefficient_α_eV_Å": "under 0.05"}, "ground_state": {"method": "r²SCAN+rVV10", "program": "dft", "energy_above_hull_meV_per_atom": 12, "magnetic_order": "none"}, "notes_on_the_results": {"notes": ["Without the coupling, neither edge is a threefold level that lies clear of the other bands, so no split-off energy is given.", "Spins at the valence edge: the band's two branches lie 11 meV apart. The edge lies 0.065 Å⁻¹ from the zone-boundary point k = (0, 0.5, 0.5), where time reversal makes them meet, and 3.0 meV higher than the band there. Near that point they part by 2αk, with a linear coefficient α of 0.09 eV Å across [0 3 1] and next to nothing along it. The spins turn the opposite way to k as k goes round the point, in Dresselhaus's pattern. Their component along any one axis makes up at most 54% of their squared length, with each direction of k weighted by its splitting squared. Rashba's pattern makes up 7% of the spins' squared length, with the same weights.", "Spins at the conduction edge: the band's two branches lie within 1 meV of each other. Near Γ they have no splitting that is linear in k, or one with a coefficient under 0.05 eV Å. The fit gives about 0.021, which is too small to be resolved here."]}, "run_times": {"this_property": ["r²SCAN single point, 2 runs (6 atoms): 5 s (72 k-points) and 7 s (245 k-points) on 4 vCPUs (Intel Xeon).", "r²SCAN single point with band energies, 2 runs (6 atoms, 72 k-points): 6 s (bands at 19 k-points) and 13 s (bands at 91 k-points) on 4 vCPUs (Intel Xeon).", "r²SCAN+SOC single point with band energies (6 atoms, 72 k-points, with a search for the band edges over many further k-points): 13 s on 16 vCPUs (Intel Xeon).", "Together these used 5.5 vCPU-minutes."]}}